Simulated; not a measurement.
{"title": "CHF₃ breaking its C–F bond, on bare Si(100), with buckled dimers (p(2×2))", "sort": "an etchant's dissociation", "process": "chemical etching, by neutral molecules or atoms in a vacuum, with no ions, light or solvent", "equation": "the surface + CHF₃(g) → CHF₂ (on 1 Si) + F (on 1 Si)", "notation": "A star marks an atom that is bound to the rest of the solid, a dot a dangling bond, and (g) one molecule or atom in the gas.", "surface": "bare Si(100), with buckled dimers (p(2×2)).", "molecules": ["CHF₃, trifluoromethane"], "series": [{"series": "A molecule breaks one of its bonds on a bare surface (the surface: bare Si(100), with buckled dimers (p(2×2)))", "what_changes": "the etchant", "here": "CHF₃"}, {"series": "A molecule breaks one of its bonds on a bare surface (the etchant: CHF₃)", "what_changes": "the surface and its site", "here": "bare Si(100), with buckled dimers (p(2×2))"}], "method": {"slab": "The slab was cut from the bulk crystal, with 7 atomic layers and an H-capped back. The lowest 2 layers and their H are held. For this record DFT relaxed all but the 32 held atoms of the slab's 72 (Si₅₆H₁₆), in a periodic cell of 10.87 by 10.87 Å at 90° (1.18 nm²) that is 25 Å high.", "dft": "Plane-wave PAW DFT, with a cutoff of 570 eV (around which the plane waves fade out), a 2×2 mesh of k-points shifted from Γ by 0.5 and 0.5 of a step, Gaussian smearing of 0.01 eV and a dipole correction. Each gas is one molecule in a box, at the same cutoff. Structures were converged on r²SCAN+rVV10's own forces, to 0.03 eV/Å unless a doubt says otherwise, by our optimiser, in which a learned potential only chooses the next point. Each energy is then a single point with a search for lower electronic states, magnetic ones included. The values in HSE06-D3(BJ), rev-vdW-DF2 and RPBE are such single points on r²SCAN+rVV10's structures, and not those methods' own minima or saddles. RPBE has no dispersion term, so can put a state that dispersion binds, as it does a large adsorbed molecule, far too high.", "search": "Paths were searched with the potential PET-MAD (PET-MAD-S 1.6, learned from r²SCAN without spin), with D3(BJ) added. From 8 choices of reacting atoms it relaxed 112 poses with the bonds half made, tried to climb from 17 of them to saddles, and drove the bonds from 10 other starts, and found 18 paths, repeats included. The choices were of these sorts: with only F drawn to Si; with F drawn to Si and C to Si. 6 of the lowest paths were then tried in DFT. The record gives one that runs downhill from the gas if there is one, and otherwise the lowest, preferring those without side reactions. Each saddle has a negative curvature in DFT, and was followed down on both sides. A lower path, or another reaction altogether, may exist. Any barrier between the gas and the path's start wasn't searched for in DFT. Beside those counts, a second search from 40 new starts, with another learned potential, offered DFT no further path. The lowest product was sought from poses of the whole gas, and then by 391 relaxations in another learned potential, with the fragments set down at random sites or as in like cases' products. DFT relaxed 4 of the forms that those searches gave. The times that are listed leave out those searches' runs on the potentials.", "zero_point_terms": "They are harmonic, from the vibrations of 12 atoms at and around the reacting bonds, with all the others held.", "warnings": "The optimiser's points go through the program's interface for dynamics, which can warn of a trajectory's energy whenever the search jumps to an unrelated structure. A real change of electronic state at a given structure shows against its single point, and is then listed as a doubt."}, "known_errors": ["This sort of step hasn't been checked against measurements. Where 17 saddles from the same search were set against experiments, mostly for small molecules on silicon and metals, r²SCAN+rVV10's energy from the gas was off by 0.38 eV on average (70% of their mean size), and too low in 16.", "In a random 44 steps with a whole barrier, a harder search from another seed moved that by a mean 0.04 eV (3%), and lowered no highest saddle by over 0.05 eV, but in two it found only a barrier 0.3 or 0.5 eV (5 or 48%) higher. Of eight with a partial or stray path, it lowered one by 1.05 eV (75% of those barriers' mean). Of 11 with no barrier, it gave a saddle in one. ", "Energies are electronic ones, extrapolated to no smearing, with no zero-point, thermal or entropy terms and no spin–orbit coupling. They hold for this slab and coverage, and the slab's size wasn't varied for this case.", "The usual search tries only some starts, at nearby pairs of sites, so for a dissociation it can miss a much easier route, such as an attack from another side or by a farther atom."], "doubts": ["The p(2×2) buckling stands in for the real face's closely related c(4×2).", "Some of these results are doubtful; see the notes after them."], "reacting_bonds": {"mechanism_searched": "One C–F bond parts. The halves were drawn towards open atoms of the surface, but are free to end anywhere, or to part further.", "site_and_mechanism": "with F drawn to Si and C to Si", "bonds_to_break": ["F75–C73"], "pairs_that_the_search_drew_together": ["Si50–F75", "Si53–C73"]}, "outcome": "One saddle was found on the path. The lowest product found with no other bond of the gas parted is another form of CHF₂ (on 1 Si) + F (on 1 Si).", "values": [{"quantity": "barrier", "definition": "The energy of the saddle less that of the path's start.", "eV": {"r²SCAN+rVV10": 0.49, "HSE06-D3(BJ)": 0.75, "rev-vdW-DF2": 0.54, "RPBE": 0.8}, "agreement": "The slab's 3 methods with dispersion span 0.26 eV, or 53% of r²SCAN+rVV10's value.", "zero_point_term_to_add_eV": {"r²SCAN+rVV10": -0.04}}, {"quantity": "saddle's energy from the gas", "definition": "The energy of the saddle less that of the reactants apart. It's negative where the saddle lies below the gas's level.", "eV": {"r²SCAN+rVV10": 0.22, "HSE06-D3(BJ)": 0.51, "rev-vdW-DF2": 0.32, "RPBE": 0.89}, "agreement": "The slab's 3 methods with dispersion agree on the sign, and span 0.29 eV, or 132% of r²SCAN+rVV10's value. RPBE, without dispersion, has the same sign as r²SCAN+rVV10.", "zero_point_term_to_add_eV": {"r²SCAN+rVV10": -0.03}}, {"quantity": "reverse barrier", "definition": "The energy of the saddle less that of the path's end.", "eV": {"r²SCAN+rVV10": 2.9, "HSE06-D3(BJ)": 2.97, "rev-vdW-DF2": 2.81, "RPBE": 2.97}, "agreement": "The slab's 3 methods with dispersion span 0.16 eV, or 6% of r²SCAN+rVV10's value.", "zero_point_term_to_add_eV": {"r²SCAN+rVV10": -0.03}}, {"quantity": "largest rise", "definition": "Each method's own largest rise from one state to a later one, between the reactants and the products, among the states that it calculated. In r²SCAN+rVV10 it's from the path's start to the saddle.", "eV": {"r²SCAN+rVV10": 0.49, "HSE06-D3(BJ)": 0.75, "rev-vdW-DF2": 0.54, "RPBE": 0.89}, "agreement": "The slab's 3 methods with dispersion span 0.26 eV, or 53% of r²SCAN+rVV10's value.", "zero_point_term_to_add_eV": {"r²SCAN+rVV10": -0.04}}, {"quantity": "adsorption energy", "definition": "The energy of the path's start less that of the reactants apart. It's negative where the gas binds, before it reacts. Only places near the reacting sites were searched.", "eV": {"r²SCAN+rVV10": -0.26, "HSE06-D3(BJ)": -0.24, "rev-vdW-DF2": -0.23, "RPBE": 0.09}, "agreement": "The slab's 3 methods with dispersion agree on the sign, and span 0.03 eV, or 12% of r²SCAN+rVV10's value. RPBE, without dispersion, has the opposite sign to r²SCAN+rVV10.", "zero_point_term_to_add_eV": {"r²SCAN+rVV10": 0.01}}, {"quantity": "reaction energy", "definition": "The energy of the path's end less that of the reactants apart. It's negative where the step releases energy. The product is the minimum in which this path ends, and may not be the lowest.", "eV": {"r²SCAN+rVV10": -2.68, "HSE06-D3(BJ)": -2.46, "rev-vdW-DF2": -2.5, "RPBE": -2.08}, "agreement": "The slab's 3 methods with dispersion agree on the sign, and span 0.22 eV, or 8% of r²SCAN+rVV10's value. RPBE, without dispersion, has the same sign as r²SCAN+rVV10.", "zero_point_term_to_add_eV": {"r²SCAN+rVV10": 0.0}}, {"quantity": "reaction energy to the lowest product found", "definition": "The energy of the same bond's splitting, to the lowest product of a separate search over sites and conformers, which a learned potential proposed and DFT relaxed. No path to that product was calculated. This case's series take this value. In it C73 is bonded to H74, F77, F76 and Si52; F75 is bonded to Si49.", "eV": {"r²SCAN+rVV10": -3.05, "HSE06-D3(BJ)": -2.87, "rev-vdW-DF2": -2.83, "RPBE": -2.4}, "agreement": "The slab's 3 methods with dispersion agree on the sign, and span 0.22 eV, or 7% of r²SCAN+rVV10's value. RPBE, without dispersion, has the same sign as r²SCAN+rVV10."}], "rate_constants": {"about": "log₁₀ of rates in s⁻¹ over one saddle at one site, by harmonic transition-state theory. Each takes its method's energies, and r²SCAN+rVV10's quantum vibrations of the atoms that the zero-point terms cover, with those under 50 cm⁻¹ raised to that. The spread is that of the methods with dispersion. It isn't the whole error, since tunnelling, other paths, anharmonic motion and the other atoms' entropy are left out. None is given where a barrier is too low for the theory, or from a molecule that the method binds by under 3kT. They haven't been checked against measurements, and aren't rates of growth or etching.", "tables": [{"of": "From the gas over the saddle. It's for a free site and an ideal gas at 1 Torr, and holds while adsorbed molecules mostly desorb again. None is given where they would mostly fill the site.", "rates": [{"celsius": 25, "log10_per_second": {"r²SCAN+rVV10": -2.4, "HSE06-D3(BJ)": -7.3, "rev-vdW-DF2": -4.0, "RPBE": -13.7}, "spread_in_decades": 4.9}, {"celsius": 250, "log10_per_second": {"r²SCAN+rVV10": -0.6, "HSE06-D3(BJ)": -3.4, "rev-vdW-DF2": -1.5, "RPBE": -7.0}, "spread_in_decades": 2.8}, {"celsius": 600, "log10_per_second": {"r²SCAN+rVV10": 0.6, "HSE06-D3(BJ)": -1.0, "rev-vdW-DF2": 0.1, "RPBE": -3.3}, "spread_in_decades": 1.6}]}, {"of": "From the path's start over the saddle. The molecule can desorb instead, so this doesn't rank gases by how readily they react.", "rates": [{"celsius": 25, "log10_per_second": {"r²SCAN+rVV10": 4.0, "HSE06-D3(BJ)": -0.5, "rev-vdW-DF2": 3.0, "RPBE": null}, "spread_in_decades": 4.5}, {"celsius": 250, "log10_per_second": {"r²SCAN+rVV10": 7.3, "HSE06-D3(BJ)": 4.7, "rev-vdW-DF2": 6.7, "RPBE": null}, "spread_in_decades": 2.6}, {"celsius": 600, "log10_per_second": {"r²SCAN+rVV10": 9.0, "HSE06-D3(BJ)": 7.5, "rev-vdW-DF2": null, "RPBE": null}}]}, {"of": "Backwards from the path's end over the saddle.", "rates": [{"celsius": 25, "log10_per_second": {"r²SCAN+rVV10": -36.2, "HSE06-D3(BJ)": -37.3, "rev-vdW-DF2": -34.8, "RPBE": -37.3}, "spread_in_decades": 2.5}, {"celsius": 250, "log10_per_second": {"r²SCAN+rVV10": -15.2, "HSE06-D3(BJ)": -15.8, "rev-vdW-DF2": -14.3, "RPBE": -15.8}, "spread_in_decades": 1.5}, {"celsius": 600, "log10_per_second": {"r²SCAN+rVV10": -4.0, "HSE06-D3(BJ)": -4.3, "rev-vdW-DF2": -3.5, "RPBE": -4.3}, "spread_in_decades": 0.8}]}]}, "notes": ["HSE06-D3(BJ)'s values are less sure, since the program warned of the surface before the step, the path's start, the saddle and the path's end (dispersion reference change)."], "states": {"about": "All of these are r²SCAN+rVV10's, unless a key names another method. An atom's number is its place in the cell, and a bonded neighbour is any atom within about 1.3 times the sum of the covalent radii, which at a saddle can be a mere contact. Energies count from the surface before the step, with any arriving gas far away. An imaginary wavenumber is from DFT's curvature along a direction that the optimiser's model gave, so its size is a lower limit. Stiff vibrations are the harmonic ones above 1300 cm⁻¹, of the atoms around the reacting bonds alone. Bader's charges are left out where their basins were doubtful, and on a slab with covalent bonds between like atoms, where their signs can mislead. Löwdin's are on another scale, and are too positive by the electrons that their orbitals miss, as their mean shows. A slab's gap and edges are those of the whole thin slab at its k-points, surface states and underside included, so they aren't the material's own. Those points omit Γ, so they can overstate even the slab's gap, and serve only to compare states. Where a molecule has no bound empty level, its LUMO is a state of its box. The dipole is the whole cell's, and is positive where its positive end is on top.", "in_order": [{"state": "the surface before the step", "is": "a minimum", "bonded_neighbours_Å": {"Si50": "Si53 2.34, Si42 2.38, Si41 2.38", "Si53": "Si45 2.33, Si44 2.33, Si50 2.34"}, "loewdin_charges_e": {"Si50": -0.12, "Si53": 0.24, "mean of all atoms": 0.04}, "gap_eV": {"r²SCAN+rVV10": 0.45, "HSE06-D3(BJ)": 0.81}, "band_edges_from_the_vacuum_eV": {"r²SCAN+rVV10": {"highest_filled": -5.35, "lowest_empty": -4.9}, "HSE06-D3(BJ)": {"highest_filled": -5.51, "lowest_empty": -4.7}}, "dipole_e_Å": -0.23}, {"state": "the arriving gas", "is": "a molecule of CHF₃", "lengths_Å": {"F75–C73": 1.34}, "stiff_vibrations_per_cm": [1378, 1383, 3103], "bonded_neighbours_Å": {"C73": "H74 1.09, F76 1.34, F75 1.34, F77 1.34", "F75": "C73 1.34"}, "loewdin_charges_e": {"C73": 0.82, "F75": -0.25, "mean of all atoms": 0.06}, "homo_lumo_gap_eV": {"r²SCAN+rVV10": 9.86, "HSE06-D3(BJ)": 10.66}}, {"state": "the path's start", "is": "a minimum", "energy_eV": -0.26, "lengths_Å": {"F75–C73": 1.35, "Si50–F75": 4.44, "Si53–C73": 4.09}, "stiff_vibrations_per_cm": [1366, 1378, 3114], "bonded_neighbours_Å": {"Si50": "Si53 2.34, Si42 2.39, Si41 2.39", "Si53": "Si45 2.33, Si44 2.33, Si50 2.34", "C73": "H74 1.09, F77 1.33, F76 1.34, F75 1.35", "F75": "C73 1.35"}, "loewdin_charges_e": {"Si50": -0.13, "Si53": 0.27, "C73": 0.81, "F75": -0.25, "mean of all atoms": 0.04}, "gap_eV": {"r²SCAN+rVV10": 0.47, "HSE06-D3(BJ)": 0.83}, "dipole_e_Å": -0.13}, {"state": "the saddle", "is": "a saddle", "energy_eV": 0.22, "lengths_Å": {"F75–C73": 1.82, "Si50–F75": 3.32, "Si53–C73": 3.12}, "imaginary_wavenumber_per_cm": 411, "stiff_vibrations_per_cm": [1448, 3180], "bonded_neighbours_Å": {"Si50": "Si42 2.39, Si41 2.39, Si53 2.41", "Si53": "F75 1.78, Si45 2.36, Si44 2.37, Si50 2.41", "C73": "H74 1.08, F77 1.27, F76 1.28", "F75": "Si53 1.78"}, "loewdin_charges_e": {"Si50": -0.17, "Si53": 0.49, "C73": 0.74, "F75": -0.38, "mean of all atoms": 0.04}, "gap_eV": {"r²SCAN+rVV10": 0.5, "HSE06-D3(BJ)": 0.86}, "dipole_e_Å": 0.04}, {"state": "the path's end", "is": "a minimum", "energy_eV": -2.68, "lengths_Å": {"F75–C73": 4.19, "Si50–F75": 3.35, "Si53–C73": 5.22}, "stiff_vibrations_per_cm": [1345, 3022], "bonded_neighbours_Å": {"Si50": "Si41 2.38, Si42 2.38, Si53 2.45", "Si53": "F75 1.62, Si45 2.37, Si44 2.37, Si50 2.45", "C73": "H74 1.10, F77 1.37, F76 1.37, Si56 1.93", "F75": "Si53 1.62"}, "loewdin_charges_e": {"Si50": -0.15, "Si53": 0.69, "C73": 0.29, "F75": -0.48, "mean of all atoms": 0.04}, "gap_eV": {"r²SCAN+rVV10": 0.25, "HSE06-D3(BJ)": 0.55}, "dipole_e_Å": -0.44, "other_bonds_since_the_reactants": "Si53–F75 and Si56–C73 formed"}]}, "structures": {"about": "Positions in Å of the reacting groups and the atoms that hold them, with the vacuum along +z. The minima and saddles are r²SCAN+rVV10's. The slab is periodic in its plane, so two bonded atoms may be printed a cell apart.", "the path's start": "Si41 4.23 6.79 13.76; Si42 6.79 9.36 13.76; Si44 6.65 4.08 13.75; Si45 9.51 6.95 13.76; Si50 5.88 7.71 15.23; Si53 7.46 6.14 14.50; Si56 11.33 2.25 15.20; C73 9.87 4.78 17.51; H74 10.25 3.79 17.76; F75 8.68 4.69 16.88; F76 10.72 5.41 16.69; F77 9.70 5.53 18.60", "the saddle": "Si41 4.25 6.80 13.78; Si42 6.78 9.34 13.78; Si44 6.66 4.13 13.75; Si45 9.46 6.93 13.75; Si50 5.87 7.72 15.28; Si53 7.54 6.05 14.80; Si56 11.34 2.25 15.15; C73 9.43 4.31 16.56; H74 9.36 3.94 15.54; F75 8.08 5.51 16.41; F76 10.36 5.11 16.89; F77 8.95 3.62 17.53", "the path's end": "Si41 4.25 6.82 13.80; Si42 6.77 9.34 13.80; Si44 6.68 4.16 13.76; Si45 9.43 6.91 13.76; Si50 5.89 7.70 15.28; Si53 7.61 5.98 14.95; Si56 11.38 2.21 14.88; C73 11.08 2.52 16.76; H74 10.30 3.26 17.00; F75 8.12 5.47 16.40; F76 12.25 2.94 17.34; F77 10.73 1.34 17.36"}, "notes_on_the_results": {"doubts": ["The program warned of the lowest product in HSE06-D3(BJ) (dispersion reference change)."]}, "run_times": ["search for the step's paths with the learned potential PET-MAD and D3(BJ) (77 atoms): 1,423 s on 16 vCPUs (Intel Xeon).", "starts for a second search with the learned potential PET-MAD and D3(BJ) (77 atoms): 175 s on 8 vCPUs (Intel Xeon).", "searches for saddles and their ends with a learned potential, and not DFT (77 atoms): 63 s on one shared H100.", "r²SCAN+rVV10 relaxation, with the learned potential PET-MAD choosing the steps, 8 runs (72 to 77 atoms): 33 to 148 s each on 16 vCPUs (AMD EPYC, AMD EPYC 9755, Intel Xeon 6975P-C).", "r²SCAN+rVV10 single point, with a search for lower electronic states, 11 runs (72 to 77 atoms): 64 to 317 s each on 16 vCPUs (AMD EPYC, AMD EPYC 9755, Intel Xeon, Intel Xeon 6975P-C).", "r²SCAN+rVV10 relaxation of a molecule in the DFT code, with the learned potential PET-MAD choosing the steps (5 atoms): 20 s on 8 vCPUs (AMD EPYC).", "r²SCAN+rVV10 single point of a molecule in the DFT code, with a search for lower electronic states (5 atoms): 22 s on 8 vCPUs (AMD EPYC).", "r²SCAN+rVV10 search for saddles and their ends in the DFT code, with the learned potential PET-MAD choosing the steps (77 atoms): 1,923 s on 16 vCPUs (Intel Xeon 6975P-C).", "rev-vdW-DF2 single point, with a search for lower electronic states, 2 runs (72 to 77 atoms): 60 to 90 s each on 16 vCPUs (AMD EPYC, Intel Xeon 6975P-C).", "RPBE single point, with a search for lower electronic states, 2 runs (72 to 77 atoms): 53 to 109 s each on 16 vCPUs (AMD EPYC, Intel Xeon Platinum 8488C).", "HSE06-D3(BJ) single point, with a search for lower electronic states (77 atoms): 17 s on one H100.", "rev-vdW-DF2 single point of a molecule in the DFT code, with a search for lower electronic states (5 atoms): 11 s on 8 vCPUs (AMD EPYC).", "RPBE single point of a molecule in the DFT code, with a search for lower electronic states (5 atoms): 7 s on 8 vCPUs (AMD EPYC).", "HSE06-D3(BJ) single point of a molecule in the DFT code, with a search for lower electronic states (5 atoms): 18 s on 8 vCPUs (AMD EPYC).", "HSE06-D3(BJ) single point, with a search for lower electronic states (72 atoms): 15 s on one H200.", "rev-vdW-DF2 single points on 3 structures in the DFT code, with a search for lower electronic states (77 atoms): 522 s on 16 vCPUs (Intel Xeon).", "RPBE single points on 3 structures in the DFT code, with a search for lower electronic states (77 atoms): 207 s on 16 vCPUs (Intel Xeon).", "HSE06-D3(BJ) single points on 3 structures in the DFT code, with a search for lower electronic states (77 atoms): 1,313 s on 16 vCPUs (Intel Xeon).", "r²SCAN+rVV10 force constants by finite differences in the DFT code, 4 runs (72 to 77 atoms): 389 to 1,606 s each on 16 vCPUs (AMD EPYC 9755, Intel Xeon 6975P-C, Intel Xeon Platinum 8259CL).", "r²SCAN+rVV10 force constants by finite differences in the DFT code (5 atoms): 59 s on 8 vCPUs (AMD EPYC)."]}